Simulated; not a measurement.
{"formula": "Ag4GaAl2", "space_group": "P3m1", "property": "plasma frequency and Fermi velocity", "method": {"name": "r²SCAN", "program": "The DFT code and BoltzTraP2 26.3.1", "known_error": "In our tests on 28 metals, its plasma frequencies missed the measured ones by 13% in the median and were mostly too high, most of all in the magnets Fe and FeSn, at 1.7 and 2.6 times the measured."}, "notes": ["BoltzTraP2 interpolated the bands from 473 irreducible k-points. The sums over the Fermi surface are at 300 K, without spin–orbit coupling. The plasma frequency is Drude's, unscreened. All electrons are taken to have one mean free path λ, which isn't calculated. Correlations that make electrons heavier are left out."], "structure": {"cell": {"a": 2.937, "c": 15.624}, "sites": [["Ag", "1a", 0, 0, 0], ["Ag", "1a", 0, 0, 0.279], ["Ag", "1b", "1/3", "2/3", 0.4313], ["Ag", "1b", "1/3", "2/3", 0.7183], ["Ga", "1c", "2/3", "1/3", 0.5734], ["Al", "1c", "2/3", "1/3", 0.1412], ["Al", "1c", "2/3", "1/3", 0.8583]], "relaxed_in": "r²SCAN", "starting_structure": "a calculated one from the Alexandria database"}, "values": {"plasma_frequency_eV": 6.37, "rms_fermi_velocity_1e5_m_per_s": 9.79, "resistivity_times_mean_free_path_1e-16_ohm_m2": 13.0, "lowest_plasma_frequency_eV": 5.69, "highest_plasma_frequency_eV": 6.69, "resistivity_times_mean_free_path_along_best_axis_1e-16_ohm_m2": 11.3, "resistivity_times_mean_free_path_along_worst_axis_1e-16_ohm_m2": 18.7}, "ground_state": {"method": "r²SCAN", "program": "dft", "energy_above_hull_meV_per_atom": 41, "magnetic_order": "none"}, "notes_on_the_results": {"notes": ["The plasma frequency is 6.69 eV in the ab plane and 5.69 along c, with a root mean square of 6.37. On their own k-mesh, these sums have 0.27 states per eV and atom at the Fermi level.", "The resistivity times λ is 11.3 × 10⁻¹⁶ Ω m² in the ab plane and 18.7 along c, with a harmonic mean of 13.0.", "The remaining notes are on the crystal's structure and ground state.", "The crystal's relaxation began in space group Cm with 7 atoms in the primitive cell, and ended within 0.03 Å of the higher symmetry of space group P3m1."]}, "run_times": {"this_property": ["r²SCAN single point with band energies, 3 runs (7 atoms, 392 k-points): from 10 s (bands at 196 k-points) to 19 s (bands at 473 k-points) on 16 vCPUs (AMD EPYC), summing to 43 s.", "BoltzTraP2, band interpolation and Boltzmann transport, 2 runs (7 atoms): 9 s (6 bands, 473 irreducible k-points) and 10 s (5 bands, 196 irreducible k-points) on 4 vCPUs (AMD EPYC).", "Together these used 13 vCPU-minutes."]}}